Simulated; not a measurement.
{"formula": "C18H48GeSi3Sn", "space_group": "R3", "property": "electric field gradients and quadrupole couplings", "method": {"name": "r²SCAN+rVV10", "program": "dft", "known_error": "In our tests on 74 crystals, 83 quadrupole couplings of various elements lay typically 10% from the measured ones, and within 25% four times in five, though small ones can be far off."}, "notes": ["The gradients are for atoms at rest. Vzz is the tensor's principal value of largest size. A coupling is the size of eQVzz/h, for the isotope's tabulated quadrupole moment Q (Stone, IAEA, INDC(NDS)-0833, 2021). A site's number counts its element's sites in the structure's order.", "Spin–orbit coupling is left out, which can move the gradients at and beside Sn. In our tests it moved some heavy elements' by next to nothing, and Bi's in Bi₂Se₃ by over half.", "Our tests had no ²H. Where water or a CH₃, NH₃ or NH₄ group turns, a measured coupling is an average, and can be far smaller.", "The remaining notes are on the crystal's structure and ground state.", "In a crystal of molecules, the gap in r²SCAN+rVV10 was typically 35 to 45% narrower than by G₀W₀ in our tests."], "values": {"sites": {"Sn": {"Vzz_1e21_V_per_m2": 5.69, "asymmetry": 0.0}, "Ge": {"Vzz_1e21_V_per_m2": 4.41, "asymmetry": 0.0, "Vzz_axis": "along c (towards a neighbouring Sn)", "isotope": "73Ge", "quadrupole_coupling_size_MHz": 20.9, "highest_NQR_line_MHz": 3.48}, "Si": {"Vzz_1e21_V_per_m2": 1.7, "asymmetry": 0.08}, "C1": {"Vzz_1e21_V_per_m2": -0.58, "asymmetry": 0.37}, "C2": {"Vzz_1e21_V_per_m2": -0.99, "asymmetry": 0.18}, "C3": {"Vzz_1e21_V_per_m2": 0.45, "asymmetry": 0.33}, "C4": {"Vzz_1e21_V_per_m2": -1.05, "asymmetry": 0.07}, "C5": {"Vzz_1e21_V_per_m2": -1.04, "asymmetry": 0.06}, "C6": {"Vzz_1e21_V_per_m2": 0.43, "asymmetry": 0.37}, "H1": {"Vzz_1e21_V_per_m2": 2.78, "asymmetry": 0.03, "isotope": "2H", "quadrupole_coupling_size_MHz": 0.192, "highest_NQR_line_MHz": 0.145}, "H2": {"Vzz_1e21_V_per_m2": 2.83, "asymmetry": 0.03, "isotope": "2H", "quadrupole_coupling_size_MHz": 0.196, "highest_NQR_line_MHz": 0.148}, "H3": {"Vzz_1e21_V_per_m2": 2.87, "asymmetry": 0.03, "isotope": "2H", "quadrupole_coupling_size_MHz": 0.198, "highest_NQR_line_MHz": 0.15}, "H4": {"Vzz_1e21_V_per_m2": 2.84, "asymmetry": 0.03, "isotope": "2H", "quadrupole_coupling_size_MHz": 0.196, "highest_NQR_line_MHz": 0.149}, "H5": {"Vzz_1e21_V_per_m2": 2.86, "asymmetry": 0.03, "isotope": "2H", "quadrupole_coupling_size_MHz": 0.198, "highest_NQR_line_MHz": 0.15}, "H6": {"Vzz_1e21_V_per_m2": 2.83, "asymmetry": 0.02, "isotope": "2H", "quadrupole_coupling_size_MHz": 0.195, "highest_NQR_line_MHz": 0.148}, "H7": {"Vzz_1e21_V_per_m2": 2.89, "asymmetry": 0.03, "isotope": "2H", "quadrupole_coupling_size_MHz": 0.2, "highest_NQR_line_MHz": 0.151}, "H8": {"Vzz_1e21_V_per_m2": 2.86, "asymmetry": 0.03, "isotope": "2H", "quadrupole_coupling_size_MHz": 0.198, "highest_NQR_line_MHz": 0.15}, "H9": {"Vzz_1e21_V_per_m2": 2.75, "asymmetry": 0.02, "isotope": "2H", "quadrupole_coupling_size_MHz": 0.19, "highest_NQR_line_MHz": 0.143}, "H10": {"Vzz_1e21_V_per_m2": 2.77, "asymmetry": 0.05, "isotope": "2H", "quadrupole_coupling_size_MHz": 0.191, "highest_NQR_line_MHz": 0.146}, "H11": {"Vzz_1e21_V_per_m2": 2.87, "asymmetry": 0.03, "isotope": "2H", "quadrupole_coupling_size_MHz": 0.198, "highest_NQR_line_MHz": 0.15}, "H12": {"Vzz_1e21_V_per_m2": 2.72, "asymmetry": 0.02, "isotope": "2H", "quadrupole_coupling_size_MHz": 0.188, "highest_NQR_line_MHz": 0.142}, "H13": {"Vzz_1e21_V_per_m2": 2.87, "asymmetry": 0.04, "isotope": "2H", "quadrupole_coupling_size_MHz": 0.198, "highest_NQR_line_MHz": 0.151}, "H14": {"Vzz_1e21_V_per_m2": 2.86, "asymmetry": 0.03, "isotope": "2H", "quadrupole_coupling_size_MHz": 0.198, "highest_NQR_line_MHz": 0.15}, "H15": {"Vzz_1e21_V_per_m2": 2.81, "asymmetry": 0.02, "isotope": "2H", "quadrupole_coupling_size_MHz": 0.194, "highest_NQR_line_MHz": 0.147}, "H16": {"Vzz_1e21_V_per_m2": 2.78, "asymmetry": 0.03, "isotope": "2H", "quadrupole_coupling_size_MHz": 0.192, "highest_NQR_line_MHz": 0.145}}}, "structure": {"cell": {"a": 14.443, "c": 10.913}, "sites": [["Sn", "3a", 0, 0, -0.0003], ["Ge", "3a", 0, 0, 0.2386], ["Si", "9b", 0.0562, 0.8822, 0.3167], ["C", "9b", 0.0228, 0.1523, 0.9297], ["C", "9b", 0.0235, 0.8596, 0.4846], ["C", "9b", 0.0549, 0.1702, 0.795], ["C", "9b", 0.0583, 0.2629, 0.296], ["C", "9b", 0.0941, 0.6793, 0.9056], ["C", "9b", 0.1758, 0.4305, 0.6181], ["H", "9b", -0.0048, 0.1062, 0.7373], ["H", "9b", -0.0105, 0.4371, 0.9948], ["H", "9b", 0.01, 0.7535, 0.1425], ["H", "9b", 0.0098, 0.6947, 0.2845], ["H", "9b", 0.0404, 0.268, 0.1997], ["H", "9b", 0.0434, 0.8683, 0.7778], ["H", "9b", 0.0532, 0.9348, 0.5343], ["H", "9b", 0.0599, 0.8164, 0.5255], ["H", "9b", 0.0616, 0.2451, 0.7622], ["H", "9b", 0.0877, 0.2145, 0.9847], ["H", "9b", 0.0994, 0.4168, 0.0146], ["H", "9b", 0.0998, 0.3636, 0.5854], ["H", "9b", 0.1439, 0.7662, 0.9101], ["H", "9b", 0.1879, 0.125, 0.4995], ["H", "9b", 0.1838, 0.4168, 0.7149], ["H", "9b", 0.1865, 0.7602, 0.5691]], "relaxed_in": "r²SCAN+rVV10", "starting_structure": "a measured one from the Crystallography Open Database"}, "ground_state": {"method": "r²SCAN+rVV10", "program": "dft", "energy_above_hull_meV_per_atom": 72, "magnetic_order": "none"}, "notes_on_the_results": {"notes": ["By Löwdin's projections, Ge's p orbital along the axis of Vzz holds 1.03 electrons, and the two across it 1.04 each on average. These counts move charge from anions to cations, so they compare only between sites with like neighbours, and to about 0.03 electron. In our tests an imbalance of under 0.2 electron followed the gradient poorly."]}, "run_times": {"this_property": ["r²SCAN+rVV10 single point with electric field gradients (71 atoms, 4×4×4 k-mesh): 28 s on 16 vCPUs (AMD EPYC).", "r²SCAN+rVV10 single point (71 atoms, 4×4×4 k-mesh): 29 s on 16 vCPUs (AMD EPYC).", "Together these used 15 vCPU-minutes."]}}